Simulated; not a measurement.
{"formula": "Ag2CdSiSeS3", "space_group": "Cm", "property": "dielectric response", "method": {"name": "r²SCAN perturbation theory, at 0 K", "program": "dft"}, "notes": ["In our tests on crystals that have gaps under 1.5 eV and no Pb or Bi, the electronic permittivity was up to 40% off.", "The indices and the reflectance, at normal incidence, hold well below the gap and above the vibrations, and the polarisability is by Clausius and Mossotti's relation. A single permittivity is a mean over directions, and the single index and the reflectance follow from the mean electronic permittivity. The principal indices are listed lowest first, and the birefringence is their spread.", "Tensors have x along a and y in the plane of a and b, and a Born tensor is that of the atom at its site's listed position, with a row for each direction of the field. An element's sites are numbered in the structure's order.", "The listed frequencies are harmonic, at Γ and transverse, with each degenerate set given once. Stability away from Γ wasn't calculated.", "The static permittivity is for a cell that keeps its shape, so it leaves out any part from a piezoelectric strain.", "The remaining notes are on the crystal's structure and ground state.", "r²SCAN puts Cu's and Ag's filled d levels too high, so such a compound's gap is typically 0.6 to 1.1 eV too narrow, and can close."], "caution": "Some of these results are doubtful; see the notes after them.", "structure": {"cell": {"a": 8.005, "b": 7.876, "c": 7.055, "beta": 124.02}, "sites": [["Ag", "4b", 0, 0.2284, 0], ["Cd", "2a", 0.4811, 0, 0.4862], ["Si", "2a", 0.9773, 0, 0.4823], ["Se", "2a", 0.321, 0, 0.7285], ["S", "2a", 0.8676, 0, 0.6972], ["S", "4b", 0.3756, 0.2827, 0.2621]], "relaxed_in": "r²SCAN", "starting_structure": "a calculated one from the Open Quantum Materials Database"}, "values": {"static_permittivity": 9.33, "electronic_permittivity": 6.16, "ionic_permittivity": 3.16, "refractive_index": 2.48, "principal_refractive_indices": [2.452, 2.481, 2.515], "birefringence": 0.063, "reflectance_below_the_gap": 0.181, "electronic_polarisability_Å3_per_formula_unit": 27.8, "static_permittivity_tensor": [[9.84, 0, 0.12], [0, 9.81, 0], [0.12, 0, 8.33]], "electronic_permittivity_tensor": [[6.22, 0, 0.08], [0, 6.01, 0], [0.08, 0, 6.26]], "born_charges_e": [{"site": "Ag", "mean": 1.09, "tensor": [[1.03, 0.05, -0.01], [-0.06, 1.03, -0.01], [0.04, -0.05, 1.21]]}, {"site": "Cd", "mean": 2.34, "tensor": [[2.72, 0, -0.09], [0, 2.66, 0], [0.03, 0, 1.62]]}, {"site": "Si", "mean": 2.91, "tensor": [[2.97, 0, 0.1], [0, 2.92, 0], [-0.14, 0, 2.86]]}, {"site": "Se", "mean": -1.68, "tensor": [[-2.39, 0, -0.55], [0, -1.04, 0], [-0.46, 0, -1.62]]}, {"site": "S1", "mean": -1.9, "tensor": [[-2.82, 0, 0.62], [0, -1.2, 0], [0.49, 0, -1.68]]}, {"site": "S2", "mean": -1.93, "tensor": [[-1.27, -0.1, -0.04], [0.01, -2.7, -0.61], [0.01, -0.52, -1.81]]}], "infrared_active_frequencies_cm-1": [34, 34, 50, 60, 65, 78, 128, 131, 154, 184, 189, 227, 235, 248, 267, 269, 280, 337, 435, 471, 499], "permittivity_that_each_adds": [0.09, 0.02, 0.09, 0.03, 0.03, 0.04, 0.44, 0.6, 0.63, 0.15, 0.02, 0.01, 0.06, 0.08, 0.04, 0.03, 0.04, 0.05, 0.23, 0.27, 0.22], "other_optical_frequencies_cm-1": [], "highest_polar_longitudinal_frequency_cm-1": 525}, "ground_state": {"method": "r²SCAN", "program": "dft", "energy_above_hull_meV_per_atom": 25, "magnetic_order": "none"}, "notes_on_the_results": {"notes": ["The k-mesh may be coarse for the vibrations. It wasn't refined further, since a small error in their forces would change the static permittivity by under 4%.", "The least direct gap is only 1.37 eV in r²SCAN, whose gaps are usually too narrow, so the electronic permittivity and the figures that follow from it may be too large. In our tests r²SCAN's ε∞ was 7% above measurement in GaAs, but 29% in Cu₂O, whose band edge has d states.", "Of the 3.16 that the ions add to the mean permittivity, 0.63 comes from the vibration at 154 cm⁻¹ (kinetic energy 28% Cd, 27% S, 19% Se and 17% Ag), 0.60 from that at 131 cm⁻¹ (49% Se, 24% Ag, 12% Cd and 12% S) and 0.44 from that at 128 cm⁻¹ (43% Se and 35% Ag). The polar vibrations' mean frequency, weighted by what each adds and taken over inverse squares, is 133 cm⁻¹. That leaves out those under 34 cm⁻¹, which together add only 0.09.", "The lowest optical vibration's kinetic energy is 51% Ag, 31% Cd and 11% Se, and the highest one's 64% Si and 36% S."], "on_the_method": {"known_error": "In our tests against measurements, in r²SCAN, electronic permittivities over 5, in transition metals' compounds, were typically 16% too high (12 crystals), and static ones under 20 in those compounds were 13% off (10, mostly measured at room temperature)."}}, "run_times": {"this_property": ["r²SCAN DFPT Γ-point phonons, permittivity and Born charges with their ground state (8 atoms, 128 k-points, further k-points of its own for the field's response): 75 s on 16 vCPUs (AMD EPYC)."]}}